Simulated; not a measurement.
{"material": "amorphous Ga₂₉As₂₁Ge₁₁Se₃₉", "nominal_atomic_percent": {"As": 21.0, "Ga": 29.0, "Ge": 11.0, "Se": 39.0}, "how_its_cells_were_made": "A learned potential (a NEP) cooled 6 melts of about 100 atoms (starting temperature 1200 K) at 0.7 K/ps, under 0.3 GPa, and another, PET-MAD, annealed them. VASP, in r²SCAN+rVV10 without spin, then relaxed each glass's atoms and volume at 0 K. The melts were cooled under a load, which was chosen to bring six trial glasses near their measured densities. So fast a quench leaves more disorder than a real glass has, and the composition may really crystallise or unmix.", "cell": "Number 3 of 6. One cell's values scatter about the glass's.", "atoms_in_the_cell": {"As": 21, "Ga": 29, "Ge": 11, "Se": 39}, "structure": {"method": "A learned potential's quench, last relaxed in r²SCAN+rVV10 by our DFT code.", "cubic_cell_side_angstrom": 13.574, "positions_angstrom": {"As": [[4.75, 12.56, 13.09], [12.72, 12.27, 0.79], [6.33, 3.09, 7.31], [11.07, 0.85, 5.63], [6.88, 13.21, 9.4], [4.51, 3.48, 3.77], [9.29, 13.03, 8.89], [2.32, 7.08, 3.69], [4.78, 9.95, 4.97], [1.0, 13.24, 4.42], [2.57, 8.87, 5.34], [7.5, 10.87, 6.06], [4.13, 11.63, 6.73], [3.29, 7.86, 7.47], [3.07, 5.43, 7.33], [7.29, 1.31, 5.93], [2.4, 13.47, 10.2], [9.36, 1.44, 7.29], [6.9, 9.72, 8.11], [0.14, 3.51, 4.84], [0.94, 1.25, 11.63]], "Ga": [[4.99, 10.86, 1.27], [9.85, 10.47, 6.07], [6.76, 12.1, 11.73], [12.9, 8.64, 7.77], [8.11, 1.59, 0.73], [5.88, 3.55, 12.18], [11.25, 8.74, 2.86], [13.2, 2.24, 9.86], [1.9, 8.39, 11.29], [7.38, 5.34, 7.33], [10.45, 2.05, 3.58], [3.45, 13.25, 5.02], [0.77, 4.97, 6.69], [2.13, 3.45, 3.19], [2.57, 8.58, 1.79], [0.26, 5.69, 10.55], [1.23, 11.16, 0.2], [0.57, 12.25, 9.15], [10.26, 0.36, 11.08], [6.27, 2.06, 9.5], [3.96, 5.1, 9.59], [13.2, 11.31, 5.06], [4.3, 0.67, 1.3], [7.4, 7.11, 11.2], [10.55, 6.31, 5.75], [9.65, 5.47, 2.05], [4.29, 3.69, 6.1], [10.72, 4.33, 12.08], [5.73, 6.64, 1.31]], "Ge": [[6.35, 12.79, 6.99], [8.88, 8.6, 9.24], [0.78, 1.5, 6.04], [2.73, 11.79, 11.92], [7.31, 9.61, 11.92], [8.13, 9.37, 0.73], [5.57, 8.3, 6.62], [11.68, 7.59, 13.08], [0.17, 0.42, 2.16], [12.52, 13.32, 12.09], [4.14, 5.69, 2.88]], "Se": [[10.84, 9.82, 8.14], [3.41, 9.97, 10.49], [9.69, 8.39, 4.69], [4.13, 2.86, 10.58], [4.58, 8.61, 0.38], [9.66, 5.76, 7.86], [9.25, 3.78, 0.35], [10.93, 12.14, 4.63], [7.92, 7.25, 2.06], [13.37, 9.6, 3.44], [8.6, 0.81, 2.87], [12.77, 11.29, 10.83], [2.54, 6.01, 11.35], [3.08, 1.53, 6.8], [12.26, 2.28, 1.97], [12.94, 4.99, 12.66], [0.67, 10.64, 7.24], [9.79, 6.48, 11.53], [13.27, 8.02, 10.11], [9.41, 10.27, 11.01], [5.74, 5.9, 12.59], [12.98, 6.95, 6.01], [2.72, 11.03, 2.25], [11.81, 6.54, 1.91], [13.09, 4.39, 8.71], [8.68, 13.26, 12.86], [7.16, 10.89, 2.27], [0.87, 8.71, 13.52], [6.07, 6.31, 9.23], [9.65, 4.46, 4.25], [2.34, 5.05, 1.35], [5.16, 13.55, 3.42], [7.79, 3.14, 10.92], [13.03, 0.64, 7.99], [2.07, 1.7, 1.32], [10.81, 2.65, 10.35], [5.85, 2.55, 0.79], [10.46, 9.85, 0.86], [6.49, 6.48, 5.4]]}}, "density": {"method": "The volume that VASP's r²SCAN+rVV10 gave after the learned potential's quench.", "known_error": "It was about 4% under the measured density in 32 chalcogenide glasses and films.", "g_per_cm3": 4.96}, "thermal_conductivity": {"method": "Calculated by the harmonic theory of Allen and Feldman, in r²SCAN+rVV10 without spin, by our plane-wave PAW DFT code. That relaxed the cell's atoms again at its volume, to 0.003 eV/Å, and found its force constants by perturbation theory, at 420 eV and Γ. They were interpolated to 4×4×4 wavevectors, with the long-ranged forces of the Born charges. A mode's diffusivity sums its couplings to the others by the heat flux, and we gave that sum's delta function a Gaussian's standard deviation of 0.52 meV, which is four spacings of the lower half of the modes. The modes have Bose–Einstein statistics, and the structure is frozen at every temperature. Anharmonicity, the long free paths of sound waves, any electrons' heat and a film's interfaces are left out.", "known_error": "It usually reads low, and it failed its check on changes. For about 35 chalcogenide glasses and films at room temperature, it gave a median of about 0.75 of the measured value, and 0.6 to 1.15 for eight in ten. Most bulk selenides read about 0.7, as did Ge₂Sb₂Te₅, the best-measured film, while one laboratory's films and two Te-rich glasses mostly read high. It followed the changes among bulk Ge–Ga–Se glasses, but among like tellurides it did worse than assuming none. Other temperatures are unchecked, and many such glasses soften or crystallise below 600 K.", "at_300_k_w_per_m_k": 0.269, "along_x_y_and_z_at_300_k_w_per_m_k": [0.249, 0.288, 0.269], "by_temperature_w_per_m_k": {"100 K": 0.226, "150 K": 0.25, "200 K": 0.26, "250 K": 0.265, "300 K": 0.269, "400 K": 0.272, "500 K": 0.273, "600 K": 0.274}}, "dielectric_response": {"method": "Perturbation theory in r²SCAN+rVV10 by our DFT code, on one shifted k-point, with the ions' part from the harmonic modes at Γ. One soft mode can dominate that part in a cell.", "known_error": "These weren't checked against measurements, and defect levels in a quenched cell's gap can inflate them. In 99 chalcogenide cells the electronic constant was a median 6% above that of a method in VASP, and the static one 9%. In this cell, the program warned that the k-points may be too few for this response.", "electronic_dielectric_constant": 10.0, "static_dielectric_constant": 15.4, "mean_born_charges_e": {"As": -0.7, "Ga": 2.64, "Ge": 1.77, "Se": -2.09}}, "run_times": ["r²SCAN+rVV10 relaxation, perturbation theory with a field and Allen–Feldman sums in our DFT code (100 atoms): 3,251 s on 16 vCPUs (AMD EPYC)."]}